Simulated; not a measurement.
{"film": "amorphous As₂Se₃", "guest": "La", "method": "Plane-wave PAW DFT in our DFT code, at Γ, in fixed periodic cells with one added atom of the guest. Many starts were proposed by a learned potential, and r²SCAN found every structure here, with a cutoff of 330 eV, coarse grids and a held total spin. Energies are single points at those structures, with a free spin and the program's search for lower electronic states, in r²SCAN, r²SCAN+rVV10 and PBEsol at 570 eV, and in HSE06 and DD-PBE0 at 510 eV. (The cutoffs are smooth, and the program's warnings quote their upper ends, 10% higher.) Another method may prefer another site, spin or path than r²SCAN's. DD-PBE0 is PBE0 with 1/ε∞ of exact exchange, here 0.13. A full shell with a wide gap was tested for a magnetic state only in r²SCAN. There is no spin–orbit coupling, and no thermal or zero-point term. A cell's highest filled and lowest empty Kohn–Sham levels are given where they lie at the guest, shifted for its images, which can put them outside the gap.", "cells": "The film is modelled by 6 periodic cells, with no surface, which were chosen from 10 for a low energy and a wide gap. First a learned NEP potential quenched them from the melt at a median rate of about 0.5 K/ps under 0.3 GPa, and the learned PET-MAD-S 1.6 annealed those. r²SCAN, in an earlier build of our DFT code, then aged each by keeping whichever of over 100 local disturbances lowered it, and r²SCAN+rVV10 relaxed it to zero stress. This record uses 2 of them.", "check_against_measurements": "We found no measured energy of solution or charge level to check these against. The charges missed their comparison: cells with Cu, Ag or Au are stablest at −1 at mid-gap, while tracers of all three drift as about +1 in the real glass. In HSE06, +1 lies under 0.1 eV higher (4% of the gap or less). The guest's Bader charge is nearly the same at both, so the glass holds the two further electrons. Ten ions' bonds in silica, two silicate glasses and As₂Se₃ were a mean of 3.7% from those in X-ray absorption, and mostly too long, which missed our mark of 3%. The measured ions have compensating charges nearby, which these lack, and six are in a glass of another composition.", "known_errors": "Cells scatter by a median 0.14 eV, and in 10 trials another seed's first search moved the stablest energy by a mean of 0.15 eV (each about 6% of a typical one), and at worst by 0.65 eV. In cells four times as large, 9 energies at charge +1 moved by a mean of 0.02 eV (about 1%), 16 at +2 by 0.10 eV (2%), and 10 at higher charges by 0.25 eV (5%), and at worst by 0.53 eV. About a tenth of charged sites have a potential that is centred away from the guest, and can be further off. VASP's r²SCAN, at the same structures, differed from 21 energies of solution by a mean of 0.04 eV (1.5%). A search twice as hard found a site over 0.1 eV lower for 16 of 81 charges, and ended that much higher for 3. Real films have rarer and deeper sites, and other defects, than a few small cells do, and their density may differ.", "film_alone": {"atoms_in_a_cell": {"As": 42, "Se": 63}, "density_g_per_cm3": 4.47, "r²SCAN_permittivity_at_Γ_as_a_median_of_three_cells": {"static": 10.57, "optical": 7.47}, "gap_at_Γ_eV": {"r²SCAN": 1.52, "r²SCAN+rVV10": 1.5, "PBEsol": 1.23, "HSE06": 2.0, "DD-PBE0": 2.0}, "flaws_summed_over_these_cells": {"As with 4 bonds": 1, "Se with 3 bonds": 2, "Se with 1 bonds": 1}}, "definitions": "An energy of solution is that of moving one atom from its own crystal (fcc La, relaxed in each semilocal method on a dense mesh), or from the vacuum, to the lowest site found in a cell. Any electrons go to or from the middle of that method's gap. A real contact sets another Fermi level, and each eV higher adds the charge × 1 eV, so a negative energy needn't mean that the metal dissolves. A charge is the whole cell's, and needn't be the guest's oxidation state. Its images are corrected by Kumagai and Oba's scheme. Charges from 0 to +3 were tried. A learned potential relaxed over 100 starts in a cell, in its voids and its bonds, and at each charge r²SCAN relaxed the lowest few and some others. The guest replaces no atom, so a slow reaction with the film could end lower. A charge has values only if r²SCAN leaves no loose electron, hole or spin in the film in at least half of the cells, though the film's own bonds may take up or give a pair of electrons. A level under 0 or over the gap lies in a band. Two of the film's atoms count as bonded up to 0.33 Å over their covalent radii's sum, unless both are Si, Ge, B or P and they share two or more N, O or C neighbours. A bond is listed as broken or made only if their distance also changes by over 0.5 Å, and a metal's contacts with metals, Si or Ge aren't listed.", "stablest_charge_at_mid-gap": {"r²SCAN": "+1", "r²SCAN+rVV10": "+1", "PBEsol": "+1", "HSE06": "+1", "DD-PBE0": "+1"}, "its_mean_energy_of_solution_eV": {"from_its_crystal": {"r²SCAN": -5.45, "r²SCAN+rVV10": -5.63, "PBEsol": -5.04}, "from_the_free_atom": {"r²SCAN": -9.38, "r²SCAN+rVV10": -9.85, "PBEsol": -9.78, "HSE06": -9.22, "DD-PBE0": -9.1}}, "references'_moments_μB": {"the_free_atom": {"r²SCAN": 3.0, "r²SCAN+rVV10": 3.0, "PBEsol": 1.0, "HSE06": 1.0, "DD-PBE0": 1.0}}, "mean_charge_levels_over_the_valence_edge_eV": {"r²SCAN": {"+3/+1": -0.16, "+1/0": 0.88}, "r²SCAN+rVV10": {"+3/+1": -0.16, "+1/0": 0.87}, "PBEsol": {"+3/+1": -0.18, "+1/0": 0.78}, "HSE06": {"+3/+1": -0.02, "+1/0": 1.23}, "DD-PBE0": {"+3/+1": 0.06, "+1/0": 1.19}}, "methods_agree_on": {"the_stablest_charge": true, "the_sign_from_its_crystal": true, "the_sign_from_the_free_atom": true}, "by_charge": {"0": {"mean_from_its_crystal_eV": {"r²SCAN": -5.33, "r²SCAN+rVV10": -5.51, "PBEsol": -4.87}, "mean_from_the_free_atom_eV": {"r²SCAN": -9.26, "r²SCAN+rVV10": -9.73, "PBEsol": -9.62, "HSE06": -8.99, "DD-PBE0": -8.91}, "r²SCAN_lowest_sites": {"cell 1": {"from_its_crystal_eV": -4.94, "film's_bonds_changed": {"broken": {"As–Se": 11, "Se–Se": 3}, "made": {"As–Se": 8, "Se–Se": 2}}, "neighbours_Å": "Se 3.05, Se 3.06, Se 3.11, Se 3.13, Se 3.15, Se 3.17, Se 3.19, Se 3.20, As 3.41", "guest's_Bader_charge_e": 1.8, "cell's_moment_μB": 1.0, "guest's_Hirshfeld_moment_μB": 0.1, "highest_filled_level": {"over_the_film's_valence_edge_eV": 0.48, "share_on_the_guest": 0.06}, "lowest_empty_level": {"over_the_film's_valence_edge_eV": 1.1, "share_on_the_guest": 0.08}, "atoms_within_3.6_Å_of_the_guest_xyz": "Se -2.29 1.23 -1.59; Se 1.43 0.60 -2.64; Se -0.06 -1.38 2.79; Se -0.88 2.30 1.94; Se -2.87 -0.46 1.20; Se 2.35 -2.06 -0.51; Se -1.54 -2.54 -1.18; Se 2.53 1.05 1.65; As 1.44 2.66 -1.57"}, "cell 2": {"from_its_crystal_eV": -5.71, "film's_bonds_changed": {"broken": {"As–Se": 16}, "made": {"As–Se": 14, "As–As": 1}}, "neighbours_Å": "Se 3.03, Se 3.07, Se 3.10, Se 3.11, Se 3.13, Se 3.19, Se 3.22, Se 3.47", "guest's_Bader_charge_e": 1.84, "cell's_moment_μB": 1.0, "guest's_Hirshfeld_moment_μB": 0.02, "atoms_within_3.6_Å_of_the_guest_xyz": "Se -2.71 0.37 1.30; Se 1.25 -0.23 -2.79; Se 2.99 0.73 0.42; Se -0.50 3.06 -0.29; Se 0.41 -1.72 2.58; Se -1.51 -2.78 -0.41; Se -2.18 -0.27 -2.36; Se 0.49 1.57 3.06; As -3.37 -1.14 -0.36"}}}, "+1": {"mean_from_its_crystal_eV": {"r²SCAN": -5.45, "r²SCAN+rVV10": -5.63, "PBEsol": -5.04}, "mean_from_the_free_atom_eV": {"r²SCAN": -9.38, "r²SCAN+rVV10": -9.85, "PBEsol": -9.78, "HSE06": -9.22, "DD-PBE0": -9.1}, "r²SCAN_lowest_sites": {"cell 1": {"from_its_crystal_eV": -5.12, "charge_correction_in_that_eV": 0.16, "film's_bonds_changed": {"broken": {"As–Se": 9, "Se–Se": 3}, "made": {"As–Se": 7, "Se–Se": 2}}, "neighbours_Å": "Se 3.04, Se 3.08, Se 3.10, Se 3.11, Se 3.11, Se 3.13, Se 3.14, Se 3.24", "guest's_Bader_charge_e": 1.83, "cell's_moment_μB": 0, "atoms_within_3.6_Å_of_the_guest_xyz": "Se -2.24 1.33 -1.57; Se 0.02 -1.23 2.82; Se -2.80 -0.30 1.30; Se -0.21 2.82 1.31; Se -1.56 -2.44 -1.14; Se 2.47 -1.84 -0.56; Se 1.49 0.99 -2.58; Se 2.61 1.13 1.55"}, "cell 2": {"from_its_crystal_eV": -5.78, "charge_correction_in_that_eV": 0.17, "film's_bonds_changed": {"broken": {"As–Se": 16}, "made": {"As–Se": 14, "As–As": 1}}, "neighbours_Å": "Se 3.02, Se 3.02, Se 3.05, Se 3.12, Se 3.15, Se 3.17, Se 3.20", "guest's_Bader_charge_e": 1.85, "cell's_moment_μB": 0, "atoms_within_3.6_Å_of_the_guest_xyz": "Se 1.18 0.05 -2.78; Se -2.55 0.70 1.46; Se 2.84 0.96 0.60; Se 0.41 -1.43 2.75; Se -1.77 -2.60 -0.16; Se -2.30 -0.09 -2.18; Se -0.44 3.17 -0.04; As -3.46 -0.79 -0.13"}}}, "+3": {"mean_from_its_crystal_eV": {"r²SCAN": -3.6, "r²SCAN+rVV10": -3.81, "PBEsol": -3.44}, "mean_from_the_free_atom_eV": {"r²SCAN": -7.53, "r²SCAN+rVV10": -8.02, "PBEsol": -8.19, "HSE06": -7.17, "DD-PBE0": -7.22}, "r²SCAN_lowest_sites": {"cell 1": {"from_its_crystal_eV": -3.37, "charge_correction_in_that_eV": 1.06, "film's_bonds_changed": {"broken": {"As–Se": 4, "Se–Se": 1}, "made": {"As–Se": 4, "Se–Se": 1}}, "neighbours_Å": "Se 2.95, Se 2.96, Se 3.16, Se 3.22, Se 3.27, Se 3.28, Se 3.29, Se 3.35", "guest's_Bader_charge_e": 1.86, "cell's_moment_μB": 0, "atoms_within_3.6_Å_of_the_guest_xyz": "Se 0.27 2.73 -1.08; Se -0.20 -1.45 -2.58; Se -1.17 -2.27 1.87; Se 2.98 -0.85 -0.88; Se 1.79 -1.02 2.54; Se -1.44 1.07 2.75; Se 2.56 1.84 0.94; Se -2.84 0.79 -1.58"}, "cell 2": {"from_its_crystal_eV": -3.84, "charge_correction_in_that_eV": 0.9, "film's_bonds_changed": {"broken": {"As–Se": 16}, "made": {"As–Se": 14, "As–As": 1}}, "neighbours_Å": "Se 3.03, Se 3.04, Se 3.06, Se 3.12, Se 3.17, Se 3.18, Se 3.21", "guest's_Bader_charge_e": 1.86, "cell's_moment_μB": 0, "atoms_within_3.6_Å_of_the_guest_xyz": "Se 1.23 -0.01 -2.77; Se -2.58 0.68 1.46; Se 2.83 0.98 0.60; Se 0.43 -1.52 2.69; Se -1.80 -2.60 -0.21; Se -2.29 -0.09 -2.21; Se -0.44 3.17 -0.07; As -3.47 -0.78 -0.17"}}}}, "charges_with_no_value": {"+2": "In r²SCAN a hole lies in the film, or in a new bond between its anions, in most or all of the cells."}, "doubts": ["Some of these results are doubtful; see the notes after them."], "notes_on_the_results": {"doubts": ["At charge 0 in cell 1, the guest binds to or undoes a flaw of the cell's own (As with 4 bonds, Se with 3 bonds), which may hold some of the charge, and may be rarer in a real film.", "At charge 0 in cell 2, in r²SCAN, r²SCAN+rVV10, PBEsol, HSE06 and DD-PBE0, much of the spin lies in the film, away from the guest.", "At charge 0 in cell 2, the guest binds to or undoes a flaw of the cell's own (Se with 1 bonds, Se with 3 bonds), which may hold some of the charge, and may be rarer in a real film.", "At charge +1 in cell 1, the guest binds to or undoes a flaw of the cell's own (As with 4 bonds, Se with 3 bonds), which may hold some of the charge, and may be rarer in a real film.", "At charge +1 in cell 2, the guest binds to or undoes a flaw of the cell's own (Se with 1 bonds, Se with 3 bonds), which may hold some of the charge, and may be rarer in a real film.", "At charge +3 in cell 1, the guest binds to or undoes a flaw of the cell's own (As with 4 bonds), which may hold some of the charge, and may be rarer in a real film.", "At charge +3 in cell 2, in r²SCAN, r²SCAN+rVV10, PBEsol, HSE06 and DD-PBE0, a hole lies in the film, or in a new bond between its anions.", "At charge +3 in cell 2, the state in HSE06 and DD-PBE0 has opposite spins on different atoms, but the structure was found without spin.", "At charge +3 in cell 2, the program questions the state or energy in HSE06 and DD-PBE0 (gap_may_close).", "At charge +3 in cell 2, the guest binds to or undoes a flaw of the cell's own (Se with 1 bonds, Se with 3 bonds), which may hold some of the charge, and may be rarer in a real film."]}, "run_times": ["the guest's starting places, by geometry alone, 2 runs: 10 to 13 s each on 4 vCPUs (AMD EPYC 9755).", "relaxations with a learned potential, and not DFT, 16 runs (106 atoms): 3 to 19 s each on one shared H100.", "relaxations at each charge, in r²SCAN at the searches' cutoff, in our DFT code, 2 runs (106 atoms): 143 to 169 s each on one H100.", "single points in r²SCAN, then r²SCAN+rVV10, then PBEsol, with the search for lower states, in our DFT code, 10 runs (105 to 106 atoms): 141 to 1,441 s each on 8 vCPUs (AMD EPYC, AMD EPYC 9755).", "single points in HSE06, then DD-PBE0, with the search for lower states, in our DFT code, 2 runs (105 atoms): 23 to 62 s each on one H200.", "relaxations at each charge, in r²SCAN at the searches' cutoff, in our DFT code, 2 runs (106 atoms): 1,028 to 1,150 s each on 4 vCPUs (AMD EPYC 9755).", "single points in HSE06, then DD-PBE0, with the search for lower states, in our DFT code, 8 runs (106 atoms): 40 to 92 s each on one H100.", "relaxations of the film with the guest taken out, in r²SCAN at the searches' cutoff, in our DFT code, 2 runs (105 atoms): 1,164 to 1,258 s each on 4 vCPUs (AMD EPYC 9755).", "single points in r²SCAN, with the search for lower states, in our DFT code, 2 runs (105 atoms): 630 to 909 s each on 8 vCPUs (AMD EPYC 9755).", "the free atom in r²SCAN, in our DFT code (1 atoms): 119 s on 8 vCPUs (AMD EPYC).", "the free atom in r²SCAN+rVV10, in our DFT code (1 atoms): 150 s on 8 vCPUs (AMD EPYC).", "the free atom in PBEsol, in our DFT code (1 atoms): 238 s on 8 vCPUs (AMD EPYC).", "the free atom in HSE06, in our DFT code (1 atoms): 66 s on 8 vCPUs (AMD EPYC).", "the free atom in DD-PBE0, in our DFT code (1 atoms): 111 s on 8 vCPUs (AMD EPYC 9755).", "the guest's own crystal, relaxed in r²SCAN, in our DFT code (1 atoms): 37 s on 8 vCPUs (AMD EPYC).", "the guest's own crystal, relaxed in r²SCAN+rVV10, in our DFT code (1 atoms): 22 s on 8 vCPUs (AMD EPYC).", "the guest's own crystal, relaxed in PBEsol, in our DFT code (1 atoms): 11 s on 8 vCPUs (AMD EPYC)."]}